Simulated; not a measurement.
{"formula": "Al(OH)3", "space_group": "P2_1/c", "property": "effective masses", "method": {"name": "r²SCAN+rVV10 without spin–orbit coupling or phonons, as the bare bands' conductivity masses, averaged over each edge's carriers at 300 K", "program": "The DFT code and BoltzTraP2 26.3.1", "known_error": "We have no test on bands as narrow as its holes', whose masses depend strongly on the functional, and whose real carriers often hop as small polarons, while in our tests the electrons' masses of 12 semiconductors were 8% off HSE06's."}, "notes": ["The layers lie in the ab plane.", "A carrier's mass is the harmonic mean over directions.", "The distance to the next band is the least at one k-point, among the states within 0.1 eV of the edge.", "Values are capped at 50 mₑ. A heavier mass is only rough, and the interpolation's noise can make it far too light.", "Coordinates of k are in the reciprocal axes of the conventional cell.", "The remaining notes are on the crystal's structure and ground state.", "A real form can lie above another if it is made at high pressure or temperature. DFT can also misrank two forms, as r²SCAN puts rutile above anatase, and hcp Co above bcc.", "The gap in r²SCAN+rVV10 is typically 20 to 30% too narrow, by our tests."], "values": {"electron_mass_mₑ": 0.48, "electron_masses_by_direction_mₑ": {"at 16° from the normal to the bc plane": 0.49, "across that direction": 0.47}, "electron_mass_within_layers_mₑ": 0.47, "electron_density_of_states_mass_mₑ": 0.47, "effective_density_of_conduction_states_at_300_K_per_cm3": 8.1e+18, "conduction_bottom_at": "Γ", "distance_to_the_next_conduction_band_eV": 1.39, "hole_mass_mₑ": 15, "hole_masses_by_direction_mₑ": {"along b": 5.7, "along a": 41, "normal to the ab plane": "over 50"}, "hole_mass_within_layers_mₑ": 10, "hole_density_of_states_mass_mₑ": 17, "effective_density_of_valence_states_at_300_K_per_cm3": 1.7e+21, "valence_top_at": "zone-boundary point k = (0.5, 0.5, −0.5)", "distance_to_the_next_valence_band_eV": 0.0}, "structure": {"cell": {"a": 8.594, "b": 5.033, "c": 12.424, "beta": 129.73}, "sites": [["Al", "4e", 0.163, 0.0254, 0.4978], ["Al", "4e", 0.33, 0.5327, 0.4979], ["O", "4e", 0.0929, 0.7177, 0.393], ["O", "4e", 0.1061, 0.6361, 0.1061], ["O", "4e", 0.21, 0.2188, 0.3873], ["O", "4e", 0.2734, 0.152, 0.1047], ["O", "4e", 0.4117, 0.6329, 0.3916], ["O", "4e", 0.4275, 0.6439, 0.1038], ["H", "4e", -0.0036, 0.7209, 0.2908], ["H", "4e", 0.1759, 0.0531, 0.1043], ["H", "4e", 0.2038, 0.611, 0.2072], ["H", "4e", 0.2993, 0.1403, 0.3742], ["H", "4e", 0.4365, 0.6817, 0.8853], ["H", "4e", 0.4857, 0.1593, 0.2941]], "relaxed_in": "r²SCAN+rVV10", "starting_structure": "a measured one from the Crystallography Open Database"}, "ground_state": {"method": "r²SCAN+rVV10", "program": "dft", "energy_above_hull_meV_per_atom": 12, "magnetic_order": "none"}, "notes_on_the_results": {"notes": ["Holes, whose edge lies at the zone-boundary point k = (0.5, 0.5, −0.5): 5.67 mₑ along b, 41.3 along a and 460 normal to the ab plane, with a harmonic mean of 14.8. Within the layers the mass runs from 5.67 mₑ along b to 41.3 along a, with a harmonic mean of 9.97. Their density-of-states mass, with all bands and valleys, is 16.6 mₑ. Two bands meet at the edge, to within 5 meV.", "The remaining notes are on the crystal's structure and ground state.", "The crystal lies 12 meV per atom above another structure of this formula, one from the Materials Project in space group P2_12_12_1."]}, "run_times": {"this_property": ["r²SCAN+rVV10 single point with band energies, 6 runs (56 atoms, 24 k-points): from 7 s (bands at 1 k-point) to 41 s (bands at 320 k-points) on 16 vCPUs (AMD EPYC), summing to 2.3 min.", "BoltzTraP2, band interpolation and Boltzmann transport (56 atoms, 9 bands, 433 irreducible k-points): 5 s on 4 vCPUs (AMD EPYC).", "Together these used 37 vCPU-minutes."]}}